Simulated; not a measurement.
{"material": "amorphous Si₇₅Zr₂₅ oxynitride with 56% N", "nominal_atomic_percent": {"N": 34.15, "O": 26.83, "Si": 29.27, "Zr": 9.76}, "how_its_cells_were_made": "The learned potential PET-MAD-S 1.6 cooled 6 melts of about 100 atoms (starting temperature 3700 to 4300 K) at 81 to 96 K/ps, with its pressure corrected to DFT's, to 45% of their starting temperature, and then to 300 K in a few ps. VASP, in r²SCAN+rVV10 without spin, then relaxed each glass's atoms and volume at 0 K. Springs kept the hot anions from pairing. So fast a quench leaves more disorder than a real glass has, and the composition may really crystallise or unmix.", "cell": "Number 5 of 6. One cell's values scatter about the glass's.", "atoms_in_the_cell": {"N": 34, "O": 27, "Si": 29, "Zr": 10}, "structure": {"method": "A learned potential's quench, last relaxed in r²SCAN+rVV10 by our DFT code.", "cubic_cell_side_angstrom": 10.707, "positions_angstrom": {"N": [[5.89, 4.3, 4.26], [3.37, 7.36, 7.95], [8.43, 9.41, 1.14], [6.17, 9.98, 6.62], [1.61, 3.8, 1.18], [9.59, 7.86, 3.47], [2.65, 0.85, 4.72], [7.13, 5.61, 10.04], [4.87, 10.18, 1.36], [9.19, 8.84, 5.97], [3.66, 4.09, 6.11], [7.98, 9.6, 8.84], [0.53, 9.49, 1.64], [10.6, 1.92, 2.39], [3.07, 6.04, 2.18], [4.81, 7.8, 5.27], [1.49, 6.6, 9.88], [5.32, 1.81, 5.53], [4.49, 1.84, 2.81], [7.95, 2.09, 3.12], [4.48, 6.46, 10.27], [9.67, 4.58, 0.1], [2.2, 0.81, 1.45], [5.24, 7.37, 2.21], [9.36, 7.4, 9.85], [2.84, 9.41, 10.43], [7.08, 9.07, 4.02], [0.42, 8.18, 7.7], [0.54, 10.43, 9.61], [2.46, 6.64, 5.29], [8.88, 4.81, 3.38], [1.96, 0.41, 7.66], [10.45, 5.42, 8.29], [4.31, 1.22, 10.43]], "O": [[6.07, 1.38, 8.25], [5.35, 4.68, 1.3], [0.4, 5.94, 2.41], [1.34, 4.35, 6.4], [10.01, 1.68, 4.99], [6.51, 4.01, 6.68], [0.59, 2.14, 10.33], [3.8, 2.42, 8.01], [9.4, 3.71, 6.44], [1.88, 8.76, 3.78], [5.15, 9.67, 9.1], [6.25, 7.57, 8.2], [1.93, 4.33, 3.86], [1.36, 2.87, 8.27], [0.65, 10.17, 5.49], [4.81, 10.19, 4.2], [8.56, 6.54, 1.47], [5.47, 3.52, 9.63], [6.74, 8.09, 10.64], [7.3, 3.3, 0.88], [10.3, 6.09, 5.62], [2.85, 4.74, 8.75], [7.64, 6.78, 5.23], [2.8, 9.16, 6.34], [10.11, 1.31, 7.71], [7.9, 1.42, 6.44], [9.65, 10.43, 3.42]], "Si": [[1.13, 2.19, 1.23], [5.77, 9.2, 5.12], [10.53, 4.95, 6.73], [4.0, 0.99, 1.43], [5.27, 3.59, 5.71], [6.43, 9.22, 8.16], [2.11, 10.69, 6.06], [8.31, 8.73, 10.29], [6.05, 6.9, 9.68], [4.29, 1.05, 4.35], [0.86, 1.25, 8.74], [8.32, 8.17, 4.71], [4.36, 10.14, 10.42], [1.42, 10.12, 0.37], [0.09, 6.97, 8.91], [9.37, 2.06, 6.43], [2.76, 3.59, 7.56], [6.33, 1.01, 6.69], [3.05, 6.35, 9.23], [9.38, 1.36, 3.5], [9.69, 9.21, 2.22], [4.9, 2.11, 9.12], [2.44, 4.93, 5.26], [9.55, 6.26, 2.75], [6.35, 4.29, 0.0], [3.52, 7.59, 6.32], [4.5, 6.15, 1.3], [1.76, 5.01, 2.36], [8.74, 5.97, 10.63]], "Zr": [[9.7, 9.75, 7.63], [6.17, 3.06, 2.74], [7.71, 4.88, 5.16], [3.57, 7.63, 3.49], [0.47, 7.98, 5.39], [1.18, 10.64, 3.37], [0.79, 4.32, 9.87], [9.19, 3.49, 1.82], [2.17, 9.15, 8.48], [6.41, 8.99, 2.01]]}}, "density": {"method": "The volume that VASP's r²SCAN+rVV10 gave after the learned potential's quench.", "known_error": "It was 4% from the measured density (root mean square) in 45 oxide glasses and dense films.", "g_per_cm3": 3.57}, "thermal_conductivity": {"method": "Calculated by the harmonic theory of Allen and Feldman, in r²SCAN+rVV10 without spin, by our plane-wave PAW DFT code. That relaxed the cell's atoms again at its volume, to 0.003 eV/Å, and found its force constants by perturbation theory, at 500 eV and Γ. They were interpolated to 4×4×4 wavevectors, with the long-ranged forces of the Born charges. A mode's diffusivity sums its couplings to the others by the heat flux, and we gave that sum's delta function a Gaussian's standard deviation of 1.6 meV, which is four spacings of the lower half of the modes. The modes have Bose–Einstein statistics, and the structure is frozen at every temperature. Anharmonicity, the long free paths of sound waves, any electrons' heat and a film's interfaces are left out.", "known_error": "It usually reads low, and it failed its check on films. For about 55 bulk oxide glasses at room temperature, it gave a median 0.8 of the measured value, and 0.65 to 1.1 for eight in ten. About a quarter of those were measured as diffusivities, which we multiplied by our own heat capacities. For 19 oxide and nitride films the median was 0.8 too, but that range was 0.5 to 1.6, and it predicted the changes between one laboratory's films no better than assuming none. In–Zn and In–Ga–Zn oxides read 0.45 to 0.75, and no oxide of Hf or Zr could be checked. Other temperatures are nearly unchecked, and the cold values can be much lower still, as Si₃N₄'s was at 100 K.", "at_300_k_w_per_m_k": 0.978, "along_x_y_and_z_at_300_k_w_per_m_k": [0.949, 0.931, 1.05], "by_temperature_w_per_m_k": {"100 K": 0.405, "150 K": 0.609, "200 K": 0.767, "250 K": 0.887, "300 K": 0.978, "400 K": 1.1, "500 K": 1.18, "600 K": 1.22}}, "dielectric_response": {"method": "Perturbation theory in r²SCAN+rVV10 by our DFT code, on a shifted 2×2×2 mesh, with the ions' part from the harmonic modes at Γ. One soft mode can dominate that part in a cell.", "known_error": "These weren't themselves checked against measurements. In 356 oxide cells both constants were a median 2% above those of a method in VASP, whose static constant erred by about 25% against measured oxides. That one was 1.6 to 1.8 times too high for five of nine films with much La or Zr, and only 0.4 to 0.6 of the four highest measured constants, those of Nb₂O₅, SrTa₂O₆, LaLuO₃ and a bismuth borate.", "electronic_dielectric_constant": 4.02, "static_dielectric_constant": 10.7, "mean_born_charges_e": {"N": -2.54, "O": -2.09, "Si": 3.39, "Zr": 4.43}}, "run_times": ["r²SCAN+rVV10 relaxation, perturbation theory with a field and Allen–Feldman sums in our DFT code (100 atoms): 390 s on 16 vCPUs (AMD EPYC)."]}